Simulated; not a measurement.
{"formula": "NH4CuPO4·H2O", "space_group": "P2_1/c", "property": "magnetic ground state among collinear orders", "method": {"name": "r²SCAN+rVV10", "program": "dft", "known_error": "On insulators without a U in our tests, it told rightly whether a magnet has a net moment or is an antiferromagnet in 124 of 135, missed measured ordered moments by 0.4 μB on average, and gave an order to 9 of 22 that really have none. Its competing phases and elements may have used one too. Put on one zero, their energies agreed within 0.13 meV per atom in nine of ten, but about one magnetic run in fifty ended in another state."}, "notes": ["The moments are spins alone, and a site's is that within a sphere whose radius is about 0.4 of its atom's shortest bond.", "A label such as O2 counts that element's sites, in the structure's order.", "Without a U, the gap in r²SCAN+rVV10 of a compound with moments on an open d shell can be several times too narrow."], "caution": "Some of these results are doubtful; see the notes after them.", "structure": {"cell": {"a": 8.582, "b": 7.471, "c": 7.341, "beta": 94.84}, "sites": [["N", "4e", 0.0303, 0.2291, 0.0303], ["H", "4e", 0.0305, 0.6788, 0.8962], ["H", "4e", 0.0428, 0.6755, 0.5754], ["H", "4e", 0.0715, 0.1263, 0.1174], ["H", "4e", 0.1257, 0.2121, 0.4793], ["H", "4e", 0.2931, 0.0648, 0.6821], ["H", "4e", 0.2912, 0.564, 0.3515], ["Cu", "4e", 0.4609, 0.1902, 0.9305], ["P", "4e", 0.3109, 0.5471, 0.8311], ["O", "4e", 0.1385, 0.551, 0.7578], ["O", "4e", 0.2712, 0.0618, 0.8134], ["O", "4e", 0.3324, 0.1063, 0.4755], ["O", "4e", 0.351, 0.7269, 0.928], ["O", "4e", 0.4184, 0.5053, 0.6789]], "relaxed_in": "r²SCAN+rVV10", "starting_structure": "a calculated one from the Materials Project"}, "values": {"magnetic_order": "ferrimagnetic", "kind_of_order_is_decided_in_this_method": false, "net_moment_μB_per_formula_unit": 0.5, "magnetisation_T": 0.05, "site_moments_μB": {"Cu": [0.71, -0.71], "O2": [0.03, -0.03], "O3": [0.05, -0.04], "O4": [0.06, -0.05], "O5": [0.05, -0.05]}, "list_of_orders": [{"order": "spins opposed in all of the Cu–Cu pairs at 3.07 Å, half at 3.78 Å and all at 8.55 Å", "energy_meV_per_magnetic_atom": -0.8}, {"order": "spins opposed in all of the Cu–Cu pairs at 3.07 Å, half at 3.78 Å and none at 8.55 Å", "energy_meV_per_magnetic_atom": -0.8}, {"order": "spins opposed in all of the Cu–Cu pairs at 3.07 Å, all at 3.78 Å and all at 8.55 Å", "energy_meV_per_magnetic_atom": -0.3}, {"order": "spins opposed in all of the Cu–Cu pairs at 3.07 Å, none at 3.78 Å and none at 8.55 Å", "energy_meV_per_magnetic_atom": -0.3}, {"order": "the ground state's order (spins opposed in half of the Cu–Cu pairs at 3.07 Å, half at 3.78 Å and half at 8.55 Å)", "energy_meV_per_magnetic_atom": -0.2}, {"order": "parallel spins", "energy_meV_per_magnetic_atom": 0}]}, "ground_state": {"method": "r²SCAN+rVV10", "program": "dft", "energy_above_hull_meV_per_atom": 0}, "notes_on_the_results": {"notes": ["By their coarse meshes of k-points, the list's energies can be several meV off.", "The lowest orders that were compared lie within 1 meV per magnetic atom of each other, so in this method the crystal would order only below about 10 K, if at all, unless other pairs of spins couple more strongly.", "The magnetic order is undecided, since the lowest states are too close to rank with confidence. One of them has opposed spins and no net moment, and the values are for another. Spins are opposed in half of the Cu–Cu pairs at 3.07 Å and in half at 3.78 Å.", "No state is clearly lower than this one, of those found from 16 collinear starts. The list's distances and energies, per Cu, are from rougher runs with fewer k-points, on the structure relaxed from parallel spins. With the full k-points, and relaxed only where that promised a gain, this state lies 0.2 meV per Cu below parallel spins. Relaxing this order promised next to no gain, so its structure is the one to which the parallel start relaxed. In the rougher runs, an opposed order at −0.2 meV per Cu has a gap in r²SCAN+rVV10 that is 0.07 eV wider than parallel spins'. The list leaves out further states, from −0.3 up."]}}